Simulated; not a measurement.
{"formula": "GeTe", "space_group": "R3m", "property": "point defect", "of": {"defect": "interstitial Na"}, "method": {"name": "HSE06 supercell at one k-point, with the atoms relaxed from where r²SCAN+rVV10 left them after a search in PBEsol, and corrected for its size, with r²SCAN+rVV10's changes of energy in a larger supercell of 100 atoms", "program": "VASP 6.6.1, with our DFT code for the band gap and the permittivities, and pydefect 0.10.1 for the correction", "known_error": "This sort of defect wasn't checked systematically, but donors' levels deeper than 0.1 eV were 0.3 eV from measured ones on average, and anion vacancies' 0.5 eV; those tests had no larger supercell and no relaxation in the hybrid. This method failed a later check on impurities in Ge, which was that check's only host with a gap under 1 eV. It missed 9 of 19 measured levels, and we allowed at most a fifth. With each missed one put at a band edge, it was off by 31% of the gap on average, and a guess of mid-gap by 24%. That leaves out 11 more, which it hadn't settled or hadn't been run for."}, "notes": ["Charges from +1 to −1 were calculated, in a supercell of 50 atoms whose images lie 10.8 Å apart. There, at one mean-value k-point, away from Γ, VASP relaxed eight defect structures with PBEsol, and then, with r²SCAN+rVV10, the best at each charge that the defect held. A relaxation stops, often at its first step in the second functional, once it is predicted to gain under 4 meV more in the first or 8 meV in the second, and that gain is counted. One that runs out of steps may have up to 50 meV left. The size correction (after Kumagai and Oba) uses a static permittivity of 39 to 104 by axis.", "Only its likeliest places were calculated, so a lower one may have been missed. Only the nearest neighbours are listed, so longer bonds may be left out.", "A shallow level's depth isn't the hybrid's own, since the model takes its mass and permittivity from the study in r²SCAN.", "The remaining notes are on the crystal's structure and ground state.", "A real form can lie above another if it is made at high pressure or temperature. DFT can also misrank two forms, as r²SCAN puts rutile above anatase, and hcp Co above bcc.", "Without spin–orbit coupling, a narrow gap in r²SCAN+rVV10 of a compound of Sb, Te, Hg or Tl can be too wide as well as too narrow."], "caution": "The crystal's structure or ground state is in some doubt; see the notes after the results.", "values": {"host_band_gap_eV": 0.73, "stable_charges": [1, 0], "transition_levels": [{"charges": "+1/0", "above_valence_band_eV": 0.73, "below_conduction_band_eV": 0.0, "kind": "shallow donor"}]}, "structure": {"cell": {"a": 4.172, "c": 10.81}, "sites": [["Ge", "3a", 0, 0, 0], ["Te", "3a", 0, 0, 0.4677]], "relaxed_in": "r²SCAN+rVV10", "starting_structure": "a calculated one from the Materials Project"}, "ground_state": {"method": "r²SCAN+rVV10", "program": "our DFT code", "energy_above_hull_meV_per_atom": 24, "magnetic_order": "none"}, "notes_on_the_results": {"notes": ["VASP then relaxed the perfect cell and four of the defect's structures in HSE06, on the same lattice but without dispersion forces. The perfect cell's atoms moved by up to 0.01 Å, which gained 0.02 eV, and the defect's structures were given the same moves beforehand. The valence-band top is the perfect cell's highest level, moved by r²SCAN's step from its k-point to the true top, and the gap of 0.7 eV is HSE06's by our DFT code. These values leave out spin–orbit coupling, which narrows the ground state's gap by 0.08 eV.", "With r²SCAN+rVV10, VASP also relaxed the states that are stable or nearly so in a larger supercell, of 100 atoms whose images lie 14.0 Å apart, and corrected them likewise. That changed their energies by −0.04 eV at +1 and +0.29 eV at −1. HSE06 wasn't run in that cell, and its energies at those charges are given the same changes.", "As the Fermi level rises through the gap, the defect's charge goes from +1 to 0. (+1/0) is shallow: no deeper state of its electron was found, and a hydrogen-like model with a calculated band mass of 0.19 free-electron masses binds it by under 0.01 eV. No negative state was found to be stable in the gap (though the crossing (+1/−1) lies only 0.32 eV inside the conduction band).", "Counting from the valence-band top, the study from r²SCAN+rVV10's energies, in the same gap, has (+1/0) shallow, under 0.01 eV from the conduction-band bottom by a hydrogen-like model.", "At a charge of +1, it has 4 Te at 2.85 to 2.89 Å and 4 Ge at 2.89 to 2.99 Å.", "At a charge of −1 it can rearrange, but the best such structure that was found misses being stable by 0.64 eV where it comes nearest: it has 4 Te at 2.83 to 2.90 Å and 4 Ge at 2.85 to 3.26 Å.", "The defect's own relaxation in HSE06 gained 0.04 eV at +1, 0.04 eV at 0 and 0.09 eV at −1.", "The functionals r²SCAN+rVV10, HSE06 and DD-RSH-CAM agree that this defect can turn positive (a donor level), and that it is stable at a charge of +1 and 0. A level counts here however deep it is, and needn't dope the crystal. The one level that can be compared is (+1/0): r²SCAN+rVV10, HSE06 and DD-RSH-CAM make it shallow by the same hydrogen-like model, and differ by 1% of the gap. These results aren't independent: each hybrid starts from r²SCAN+rVV10's structures and spins and tries no other charge, and r²SCAN+rVV10 takes HSE06's band edges.", "Across a series of dopants between the atoms in this crystal, r²SCAN+rVV10 and HSE06 agree on the trend of the levels that both give as values. Among 9 dopants, 19 pairs of those levels have the same charges and lie at least 5% of the gap apart in some functional, and both put 19 of these pairs in the same order. That leaves out any level that one of them doesn't settle, on which they may agree less. On whether a dopant can turn positive, negative, both or neither anywhere in the gap, they agree for 14 of the 17 whose stable charges both give. DD-RSH-CAM has too few of those levels to be compared.", "The remaining notes are on the crystal's structure and ground state.", "The crystal lies 24 meV per atom above another structure of this formula, one from Alexandria in space group R-3m, whose strongest bonds, judged by their lengths, form layers."]}, "run_times": {"this_property": ["Our DFT code, r²SCAN single point, 2 runs (2 atoms): 4 s (9×9×9 k-mesh) and 7 s (196 k-points) on 4 vCPUs (Intel Xeon).", "Our DFT code, r²SCAN single point with band energies, 4 runs (2 atoms): from 4 s (432 k-points, bands at 45 k-points) to 12 s (432 k-points, bands at 249 k-points) on 4 vCPUs, summing to 24 s.", "Our DFT code, HSE06 single point with band energies (2 atoms, 7×7×7 k-mesh, bands at 8 k-points): 24 s on 16 vCPUs (AMD EPYC).", "Our DFT code, r²SCAN DFPT Γ-point phonons, permittivity and Born charges with their ground state (2 atoms, 9×9×9 k-mesh, 18×18×18 k-mesh for the density and further k-points of its own for the field's response): 2.0 min on 4 vCPUs (AMD EPYC).", "pydefect, finite-size charge corrections, 11 runs: 2 to 3 s each on 4 vCPUs, summing to 30 s.", "Its runs, timed or not, include those on the perfect crystal, and the semilocal search for the defect's structures."]}}